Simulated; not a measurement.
{"formula": "CuZnAuO4", "space_group": "Imma", "property": "electric field gradients and quadrupole couplings", "method": {"name": "r²SCAN+U (U = 3 eV on Cu)", "program": "dft", "known_error": "These runs use the DFT code's usual PAW data, as the ground state did."}, "notes": ["The gradients are for atoms at rest. Vzz is the tensor's principal value of largest size. A coupling is the size of eQVzz/h, for the isotope's tabulated quadrupole moment Q (Stone, IAEA, INDC(NDS)-0833, 2021). A site's number counts its element's sites in the structure's order.", "Spin–orbit coupling is left out, which can move the gradients at and beside Au. In our tests it moved some heavy elements' by next to nothing, and Bi's in Bi₂Se₃ by over half.", "The remaining notes are on the crystal's structure and ground state.", "r²SCAN+U puts Cu's and Ag's filled d levels too high, so such a compound's gap is typically 0.8 to 1.5 eV too narrow, and can close."], "values": {"sites": {"Cu": {"Vzz_1e21_V_per_m2": -14.9, "asymmetry": 0.15, "isotope": "63Cu", "quadrupole_coupling_size_MHz": 79.2, "highest_NQR_line_MHz": 39.8}, "Zn": {"Vzz_1e21_V_per_m2": 1.57, "asymmetry": 0.42, "isotope": "67Zn", "quadrupole_coupling_size_MHz": 4.62, "highest_NQR_line_MHz": 1.34}, "Au": {"Vzz_1e21_V_per_m2": -9.78, "asymmetry": 0.16, "Vzz_axis": "at 49° to its shortest bond (to O)", "isotope": "197Au", "quadrupole_coupling_size_MHz": 129, "highest_NQR_line_MHz": 65.0}, "O1": {"Vzz_1e21_V_per_m2": -13.5, "asymmetry": 0.15, "isotope": "17O", "quadrupole_coupling_size_MHz": 8.38, "highest_NQR_line_MHz": 2.5}, "O2": {"Vzz_1e21_V_per_m2": -14.0, "asymmetry": 0.08, "isotope": "17O", "quadrupole_coupling_size_MHz": 8.7, "highest_NQR_line_MHz": 2.61}}}, "structure": {"cell": {"a": 5.449, "b": 5.792, "c": 11.429}, "sites": [["Cu", "4c", 0.25, 0.25, 0.25], ["Zn", "4e", 0, 0.25, 0.6459], ["Au", "4a", 0, 0, 0], ["O", "8h", 0, 0.0378, 0.2638], ["O", "8i", 0.2422, 0.25, 0.9716]], "relaxed_in": "r²SCAN+U (U = 3 eV on Cu)", "starting_structure": "a calculated one from the Alexandria database"}, "ground_state": {"method": "r²SCAN+U", "program": "dft", "energy_above_hull_meV_per_atom": 118, "magnetic_order": "none"}, "notes_on_the_results": {"notes": ["By Löwdin's projections in the DFT code, Au's d orbitals hold 8.97 electrons, and dxy + dx²−y² − (dxz + dyz)/2 − dz² is +0.17, with z along the axis of Vzz. These counts move charge from anions to cations, so they compare only between sites with like neighbours, and to about 0.03 electron. A positive imbalance makes Vzz more positive, but uneven p orbitals, which aren't counted, often outweigh it.", "The gradient at Au is less sure than the known error says. Those of linear gold(I) were 11 to 38% too small, and those of square-planar gold(III) up to 1.9 mm/s off, most of all where the measured one is near zero."]}, "run_times": {"this_property": ["r²SCAN+U single point with electric field gradients (14 atoms, 240 k-points): 69 s on 4 vCPUs (Intel Xeon).", "r²SCAN+U single point (14 atoms, 240 k-points): 44 s on 4 vCPUs (Intel Xeon).", "Together these used 7.5 vCPU-minutes."]}}